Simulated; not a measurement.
{"material": "K₀.₅Na₀.₅NbO₃/LaAl₀.₅Sc₀.₅O₃ on K₀.₅Na₀.₅NbO₃(001)", "family": "junctions of perovskite oxides", "design": {"substrate": "K0.5Na0.5NbO3", "face": "001", "first": "K0.5Na0.5NbO3", "second": "LaAl0.5Sc0.5O3"}, "junction": "K₀.₅Na₀.₅NbO₃/LaAl₀.₅Sc₀.₅O₃ on K₀.₅Na₀.₅NbO₃(001)", "structure": "perovskite", "substrate": "K₀.₅Na₀.₅NbO₃", "face": "(001)", "method": {"program": "dft", "version": "0.2.0 for most permittivities and relaxations of superlattices", "settings": "PAW at 520 eV. Each layer is relaxed in r²SCAN as a strained bulk crystal. Its band edges are those of a dielectric-dependent hybrid, which is PBE0 with its share of exact exchange set once to the inverse of the layer's electronic permittivity in r²SCAN. r²SCAN adds the shifts from a finer k-mesh and from spin–orbit coupling. The potentials at the atoms of an r²SCAN superlattice line up the two layers, whose middles are held while the interfaces relax, and the barriers are the mean of its two interfaces'."}, "check_against_measurements": {"summary": "The barrier for holes was compared with five measured junctions (Schafranek et al., 2011; Treske et al., 2015; Baniecki et al., 2017; Kim et al., 2019; Hoffmann et al., 2026), which are too few for a verdict. Two of the five are photoemission values that their authors think 0.3 and 0.4 eV too small, and two more junctions were left out since laboratories disagree. Its mean error was 0.58 eV in a value, more than the measured values' mean size of 0.34 eV, and 0.43 eV in a change between two junctions, which beats predicting no change (0.73 eV) only through one of the five. Two barriers calculated as 1.1 eV were measured as 0.16 and 0.30 eV, and one calculated as −0.54 eV as 0.15 eV. HSE06, which hadn't been chosen beforehand, did better on the same five, with 0.37 eV in a value and 0.16 eV in a change. The barrier for electrons did worse than predicting no change, with a mean error of 1.2 eV on six junctions, whose values were derived from valence offsets and gaps, or from tunnelling fits that their authors call underestimates (Kim et al., 2017 and 2019; Cho et al., 2021). Alloys and the gaps are unchecked.", "properties": {"barrier for holes": {"bar": "missed, with too few cases, an error in a change of 0.43 eV, against a bar of 0.35 and 0.73 for predicting no change, and an error in a value of 0.58 eV, against a bar of 0.17", "least_change_taken_as_resolved": "0.75 eV"}}, "failed": {"barrier for electrons": "an error in a change of 0.83 eV, against a bar of 0.13 and 0.27 for predicting no change"}}, "warnings": "An alloy is one small ordered cell, the interfaces are undoped, and the atoms don't vibrate. Whether a layer could be grown, or would relax its strain, separate or take another structure, is untested. Each bulk layer keeps a centre of inversion, so a ferroelectric is calculated unpolarised. The superlattice's free planes can polarise. In five junctions with a titanate, barring their moves in the plane changed the r²SCAN line-up by up to 0.05 eV. Relaxed in the DFT code's r²SCAN, eleven alloys' lattice constants lay from 0.1% below to 0.8% above the interpolated ones, so an alloy's strains can be out by that much. Two B cations in equal amounts are in rock-salt order, whose gap may be far from a random alloy's. The layers share an AO plane at one interface and a BO₂ plane at the other, and the barriers are the mean of the two. Those planes leave no charge even where the cations' valences differ, so any electron gas is left out.", "definitions": "The barrier for electrons is the second layer's conduction edge less the first's, and that for holes is the first's valence edge less the second's. Of the four methods, the last is the result, and the only one that the check against measurements speaks of. The substrate only sets the lattice in the plane. Strain is positive under tension, against a lattice that in an alloy is interpolated linearly between calculated ones.", "barriers_from_the_first_layer_into_the_second_eV": {"r²SCAN": {"electrons": 2.914, "holes": -0.167}, "HSE06": {"electrons": 3.046, "holes": -0.128}, "dielectric-dependent hybrid": {"electrons": 3.139, "holes": 0.102}, "that hybrid with spin–orbit coupling": {"electrons": 3.18, "holes": 0.1}}, "calculated_alignment": "straddling (type I)", "layers": [{"material": "K₀.₅Na₀.₅NbO₃", "is_an_ordered_model_of_an_alloy": true, "strains_along_the_cell_vectors_in_the_plane_percent": [0.0, 0.0], "principal_strains_in_the_plane_percent": [0.0, 0.0], "strain_along_the_growth_percent": 0.97, "mean_bonds_A": {"Nb–O": 1.98}, "mean_B_O_B_angles_degrees": {"in the plane": 173.0, "across the plane": 173.4}, "electronic_permittivity_r2scan": 5.57, "share_of_exact_exchange": 0.18, "orbitals_of_the_edges_r2scan": {"valence": {"O 2p": 0.995, "Nb 4d": 0.005}, "conduction": {"O 2p": 0.006, "Nb 4d": 0.994}}, "gap_eV": {"r²SCAN": 2.06, "HSE06": 2.948, "dielectric-dependent hybrid": 3.101, "that hybrid with spin–orbit coupling": 3.067}, "structure_before_relaxing_A": {"symbols": ["O", "O", "O", "O", "O", "O", "O", "O", "O", "O", "O", "O", "Nb", "Nb", "Nb", "Nb", "K", "Na", "K", "Na"], "cell": [[5.572, 0.0, 0.0], [0.0, 5.572, 0.0], [0.0, 0.0, 7.88]], "positions": [[1.2537, 1.5323, -0.197], [4.0397, 1.2537, 0.197], [1.5323, 4.3183, -0.197], [4.3183, 4.0397, 0.197], [0.2786, 0.0, 1.97], [2.5074, 2.786, 1.97], [1.2537, 1.5323, 4.137], [4.0397, 1.2537, 3.743], [1.5323, 4.3183, 4.137], [4.3183, 4.0397, 3.743], [-0.2786, 0.0, 5.91], [3.0646, 2.786, 5.91], [0.0, 0.0, 0.0], [2.786, 2.786, 0.0], [0.0, 0.0, 3.94], [2.786, 2.786, 3.94], [2.786, 0.0, 1.97], [0.0, 2.786, 1.97], [2.786, 0.0, 5.91], [0.0, 2.786, 5.91]]}, "structure_after_relaxing_A": {"symbols": ["O", "O", "O", "O", "O", "O", "O", "O", "O", "O", "O", "O", "Nb", "Nb", "Nb", "Nb", "K", "Na", "K", "Na"], "cell": [[5.572, 0.0, 0.0], [0.0, 5.572, 0.0], [0.0, 0.0, 7.956599]], "positions": [[1.310756, 1.475254, 7.843004], [4.122403, 1.33641, 0.000484], [1.449597, 4.23559, 7.956115], [4.261244, 4.096746, 0.113595], [0.06354, 0.095247, 1.98915], [2.690294, 2.723201, 1.98915], [1.310756, 1.475254, 4.091895], [4.122403, 1.33641, 3.977816], [1.449597, 4.23559, 3.978784], [4.261244, 4.096746, 3.864705], [5.50846, -0.095247, 5.96745], [2.881706, 2.848799, 5.96745], [0.0, 0.0, 0.0], [2.786, 2.786, 0.0], [0.0, 0.0, 3.9783], [2.786, 2.786, 3.9783], [2.796024, -0.009784, 1.98915], [0.016806, 2.769535, 1.98915], [2.775976, 0.009784, 5.96745], [-0.016806, 2.802465, 5.96745]]}}, {"material": "LaAl₀.₅Sc₀.₅O₃", "is_an_ordered_model_of_an_alloy": true, "strains_along_the_cell_vectors_in_the_plane_percent": [0.43, 0.43], "principal_strains_in_the_plane_percent": [0.43, 0.43], "strain_along_the_growth_percent": -0.28, "mean_bonds_A": {"Al–O": 1.923, "Sc–O": 2.084}, "mean_B_O_B_angles_degrees": {"in the plane": 158.5, "across the plane": 155.7}, "electronic_permittivity_r2scan": 4.54, "share_of_exact_exchange": 0.22, "orbitals_of_the_edges_r2scan": {"valence": {"O 2p": 0.953, "La 5p": 0.021, "La 5d": 0.02}, "conduction": {"O 2p": 0.03, "Sc 3d": 0.365, "La 5d": 0.074, "La 4f": 0.528}}, "gap_eV": {"r²SCAN": 4.807, "HSE06": 5.865, "dielectric-dependent hybrid": 6.342, "that hybrid with spin–orbit coupling": 6.347}, "structure_before_relaxing_A": {"symbols": ["O", "O", "O", "O", "O", "O", "O", "O", "O", "O", "O", "O", "Al", "Sc", "Sc", "Al", "La", "La", "La", "La"], "cell": [[5.572, 0.0, 0.0], [0.0, 5.572, 0.0], [0.0, 0.0, 7.825706]], "positions": [[1.2537, 1.5323, -0.195644], [4.0397, 1.2537, 0.195644], [1.5323, 4.3183, -0.195644], [4.3183, 4.0397, 0.195644], [0.278598, 0.0, 1.956426], [2.507402, 2.786, 1.956426], [1.2537, 1.5323, 4.108497], [4.0397, 1.2537, 3.717209], [1.5323, 4.3183, 4.108497], [4.3183, 4.0397, 3.717209], [-0.278598, 0.0, 5.869279], [3.064598, 2.786, 5.869279], [0.0, 0.0, 0.0], [2.786, 2.786, 0.0], [0.0, 0.0, 3.912853], [2.786, 2.786, 3.912853], [2.786, 0.0, 1.956426], [0.0, 2.786, 1.956426], [2.786, 0.0, 5.869279], [0.0, 2.786, 5.869279]]}, "structure_after_relaxing_A": {"symbols": ["O", "O", "O", "O", "O", "O", "O", "O", "O", "O", "O", "O", "Al", "Sc", "Sc", "Al", "La", "La", "La", "La"], "cell": [[5.572, 0.0, 0.0], [0.0, 5.572, 0.0], [0.031428, 0.0, 7.824006]], "positions": [[1.213176, 1.492898, 7.512882], [4.09679, 1.190319, 0.307333], [1.506638, 4.381681, 7.516673], [4.390252, 4.079102, 0.311124], [0.421805, 0.069447, 1.871814], [2.379909, 2.855447, 2.040189], [1.326504, 1.595681, 4.219337], [3.983462, 1.293102, 3.600879], [1.619966, 4.278898, 4.223127], [4.276924, 3.976319, 3.60467], [5.181623, -0.069447, 5.952192], [3.22352, 2.716553, 5.783817], [0.0, -0.0, 0.0], [2.786, 2.786, -0.0], [0.015714, -0.0, 3.912003], [2.801714, 2.786, 3.912003], [2.827767, -0.131111, 1.961966], [-0.026052, 2.654889, 1.950037], [2.775662, 0.131111, 5.86204], [0.057481, 2.917111, 5.87397]]}}], "superlattice": {"thicknesses_A": {"K₀.₅Na₀.₅NbO₃": 21.9, "LaAl₀.₅Sc₀.₅O₃": 25.4}, "atoms_held": [1, 3, 6, 8, 11, 14, 17, 20, 23, 26, 29, 31, 34, 36, 39, 42, 45, 48, 51, 53, 56, 59, 63, 66, 70, 73, 76, 79, 82, 85, 89, 92, 95, 98, 102, 105, 108, 111, 115, 118], "structure_before_relaxing_A": {"symbols": ["O", "O", "O", "O", "O", "O", "O", "O", "O", "O", "O", "O", "O", "O", "O", "O", "O", "O", "O", "O", "O", "O", "O", "O", "O", "O", "O", "O", "O", "O", "O", "O", "O", "Nb", "Nb", "Nb", "Nb", "Nb", "Nb", "Nb", "Nb", "Nb", "Nb", "Nb", "K", "K", "K", "Na", "Na", "Na", "K", "K", "Na", "Na", "Na", "O", "O", "O", "O", "O", "O", "O", "O", "O", "O", "O", "O", "O", "O", "O", "O", "O", "O", "O", "O", "O", "O", "O", "O", "O", "O", "O", "O", "O", "O", "O", "O", "O", "O", "O", "O", "O", "O", "O", "Al", "Al", "Al", "Sc", "Sc", "Sc", "Sc", "Sc", "Sc", "Sc", "Al", "Al", "Al", "La", "La", "La", "La", "La", "La", "La", "La", "La", "La", "La", "La", "La"], "cell": [[5.572, 0.0, 0.0], [0.0, 5.572, 0.0], [0.102141, 0.0, 47.308667]], "positions": [[1.412897, 1.475254, 47.195071], [1.310756, 1.475254, 7.843004], [1.310756, 1.475254, 15.799603], [4.122403, 1.33641, 7.957083], [4.122403, 1.33641, 15.913682], [1.551738, 4.23559, 47.308182], [1.449597, 4.23559, 7.956115], [1.449597, 4.23559, 15.912714], [4.261244, 4.096746, 8.070194], [4.261244, 4.096746, 16.026793], [0.06354, 0.095247, 1.98915], [0.06354, 0.095247, 9.945749], [0.06354, 0.095247, 17.902348], [2.690294, 2.723201, 1.98915], [2.690294, 2.723201, 9.945749], [2.690294, 2.723201, 17.902348], [1.310756, 1.475254, 4.091895], [1.310756, 1.475254, 12.048494], [1.310756, 1.475254, 20.005093], [4.122403, 1.33641, 3.977816], [4.122403, 1.33641, 11.934415], [4.122403, 1.33641, 19.891014], [1.449597, 4.23559, 3.978784], [1.449597, 4.23559, 11.935383], [1.449597, 4.23559, 19.891982], [4.261244, 4.096746, 3.864705], [4.261244, 4.096746, 11.821304], [4.261244, 4.096746, 19.777903], [5.50846, 5.476753, 5.96745], [5.50846, 5.476753, 13.924049], [2.881706, 2.848799, 5.96745], [2.881706, 2.848799, 13.924049], [2.881706, 2.848799, 21.880648], [0.0, -0.0, -0.0], [5.572, -0.0, 7.956599], [5.572, -0.0, 15.913198], [2.786, 2.786, 7.956599], [2.786, 2.786, 15.913198], [5.572, -0.0, 3.9783], [5.572, -0.0, 11.934899], [5.572, -0.0, 19.891498], [2.786, 2.786, 3.9783], [2.786, 2.786, 11.934899], [2.786, 2.786, 19.891498], [2.796024, 5.562216, 1.98915], [2.796024, 5.562216, 9.945749], [2.796024, 5.562216, 17.902348], [0.016806, 2.769535, 1.98915], [5.588806, 2.769535, 9.945749], [5.588806, 2.769535, 17.902348], [2.775976, 0.009784, 5.96745], [2.775976, 0.009784, 13.924049], [5.555194, 2.802465, 5.96745], [5.555194, 2.802465, 13.924049], [5.555194, 2.802465, 21.880648], [1.189605, 1.492898, 23.525525], [1.221033, 1.492898, 31.349531], [1.252461, 1.492898, 39.173537], [4.104647, 1.190319, 24.143982], [4.136075, 1.190319, 31.967988], [4.167503, 1.190319, 39.791994], [4.09679, 1.190319, 0.307333], [1.483067, 4.381681, 23.529316], [1.514495, 4.381681, 31.353322], [1.545923, 4.381681, 39.177328], [4.398109, 4.079102, 24.147773], [4.429537, 4.079102, 31.971779], [4.460965, 4.079102, 39.795785], [4.390252, 4.079102, 0.311124], [0.429662, 0.069447, 25.708463], [0.46109, 0.069447, 33.532469], [0.492518, 0.069447, 41.356475], [2.387766, 2.855447, 25.876838], [2.419194, 2.855447, 33.700844], [2.450622, 2.855447, 41.52485], [1.334361, 1.595681, 28.055986], [1.365789, 1.595681, 35.879992], [1.397217, 1.595681, 43.703998], [3.991319, 1.293102, 27.437528], [4.022747, 1.293102, 35.261534], [4.054175, 1.293102, 43.08554], [1.627823, 4.278898, 28.059776], [1.659251, 4.278898, 35.883782], [1.690679, 4.278898, 43.707788], [4.284781, 3.976319, 27.441319], [4.316209, 3.976319, 35.265325], [4.347637, 3.976319, 43.089331], [5.158052, 5.502553, 21.964835], [5.18948, 5.502553, 29.788841], [5.220908, 5.502553, 37.612847], [5.252336, 5.502553, 45.436853], [3.231377, 2.716553, 29.620466], [3.262805, 2.716553, 37.444472], [3.294233, 2.716553, 45.268478], [5.579857, 0.0, 23.836649], [5.611285, 0.0, 31.660655], [5.642713, 0.0, 39.484661], [2.793857, 2.786, 23.836649], [2.825285, 2.786, 31.660655], [2.856713, 2.786, 39.484661], [2.786, 2.786, -0.0], [5.595571, 0.0, 27.748652], [5.626999, 0.0, 35.572658], [5.658427, 0.0, 43.396664], [2.809571, 2.786, 27.748652], [2.840999, 2.786, 35.572658], [2.872427, 2.786, 43.396664], [2.835624, 5.440889, 25.798615], [2.867052, 5.440889, 33.622621], [2.89848, 5.440889, 41.446627], [5.553805, 2.654889, 25.786686], [5.585233, 2.654889, 33.610692], [5.616661, 2.654889, 41.434698], [2.752091, 0.131111, 21.874683], [2.783519, 0.131111, 29.698689], [2.814947, 0.131111, 37.522695], [2.846375, 0.131111, 45.346701], [0.065338, 2.917111, 29.710619], [0.096766, 2.917111, 37.534625], [0.128194, 2.917111, 45.358631]]}, "structure_after_relaxing_A": {"symbols": ["O", "O", "O", "O", "O", "O", "O", "O", "O", "O", "O", "O", "O", "O", "O", "O", "O", "O", "O", "O", "O", "O", "O", "O", "O", "O", "O", "O", "O", "O", "O", "O", "O", "Nb", "Nb", "Nb", "Nb", "Nb", "Nb", "Nb", "Nb", "Nb", "Nb", "Nb", "K", "K", "K", "Na", "Na", "Na", "K", "K", "Na", "Na", "Na", "O", "O", "O", "O", "O", "O", "O", "O", "O", "O", "O", "O", "O", "O", "O", "O", "O", "O", "O", "O", "O", "O", "O", "O", "O", "O", "O", "O", "O", "O", "O", "O", "O", "O", "O", "O", "O", "O", "O", "Al", "Al", "Al", "Sc", "Sc", "Sc", "Sc", "Sc", "Sc", "Sc", "Al", "Al", "Al", "La", "La", "La", "La", "La", "La", "La", "La", "La", "La", "La", "La", "La"], "cell": [[5.572, 0.0, 0.0], [0.0, 5.572, 0.0], [0.102141, 0.0, 47.308667]], "positions": [[1.328837, 1.468549, 46.887158], [1.310756, 1.475254, 7.843004], [1.267733, 1.529256, 15.745519], [4.122403, 1.33641, 7.957083], [4.111112, 1.360945, 15.942594], [1.654098, 4.37738, 46.933094], [1.449597, 4.23559, 7.956115], [1.469186, 4.281145, 15.906083], [4.261244, 4.096746, 8.070194], [4.257504, 4.114271, 16.05987], [0.181143, 0.189578, 2.006067], [0.06354, 0.095247, 9.945749], [0.125978, 0.157811, 17.905247], [2.501112, 2.734429, 2.077148], [2.690294, 2.723201, 9.945749], [2.563223, 2.694907, 17.899284], [1.223415, 1.555583, 4.224111], [1.310756, 1.475254, 12.048494], [1.266251, 1.475597, 20.181377], [4.082362, 1.333057, 3.941853], [4.122403, 1.33641, 11.934415], [3.958948, 1.105621, 19.868734], [1.489786, 4.33333, 4.041064], [1.449597, 4.23559, 11.935383], [1.642165, 4.343328, 20.064319], [4.290214, 4.099896, 3.822226], [4.261244, 4.096746, 11.821304], [4.445798, 3.905628, 19.572231], [5.460891, 5.479677, 5.98005], [5.50846, 5.476753, 13.924049], [2.919005, 2.86936, 5.996971], [2.881706, 2.848799, 13.924049], [3.148901, 2.822096, 21.76677], [-0.024048, -0.018253, 0.113584], [5.572, 0.0, 7.956599], [5.578194, -0.084062, 15.93065], [2.786, 2.786, 7.956599], [2.764945, 2.698474, 15.89799], [5.565948, -0.094542, 4.040678], [5.572, 0.0, 11.934899], [5.584227, 0.064295, 19.938636], [2.729583, 2.685257, 3.963751], [2.786, 2.786, 11.934899], [2.897947, 2.862904, 19.864216], [2.813273, 5.49419, 2.008521], [2.796024, 5.562216, 9.945749], [2.802352, 5.529332, 17.866651], [-0.021231, 2.676766, 2.169836], [5.588806, 2.769535, 9.945749], [5.636452, 2.705428, 17.76842], [2.771822, -0.000208, 5.997743], [2.775976, 0.009784, 13.924049], [5.495268, 2.734609, 6.035676], [5.555194, 2.802465, 13.924049], [5.614671, 2.923054, 22.069379], [1.26633, 1.415589, 23.516382], [1.221033, 1.492898, 31.349531], [1.261216, 1.487678, 39.154063], [4.122936, 1.178143, 24.030163], [4.136075, 1.190319, 31.967988], [4.176669, 1.197313, 39.771605], [4.023798, 1.11924, -0.01591], [1.506179, 4.38463, 23.631269], [1.514495, 4.381681, 31.353322], [1.542799, 4.375367, 39.174431], [4.354177, 4.14046, 24.148219], [4.429537, 4.079102, 31.971779], [4.45479, 4.086738, 39.78276], [4.536401, 3.907181, 0.230452], [0.405896, 0.106241, 25.713754], [0.46109, 0.069447, 33.532469], [0.494714, 0.078238, 41.313854], [2.407785, 2.816418, 25.869], [2.419194, 2.855447, 33.700844], [2.454746, 2.819958, 41.494951], [1.338053, 1.603022, 28.06328], [1.365789, 1.595681, 35.879992], [1.411595, 1.569783, 43.669306], [3.991156, 1.288242, 27.447379], [4.022747, 1.293102, 35.261534], [4.071871, 1.303069, 43.081627], [1.651097, 4.292999, 28.030582], [1.659251, 4.278898, 35.883782], [1.674508, 4.258413, 43.618176], [4.307895, 3.962447, 27.419507], [4.316209, 3.976319, 35.265325], [4.333272, 3.986973, 43.023225], [5.280417, 5.393455, 21.832753], [5.192355, 5.496705, 29.78621], [5.220908, 5.502553, 37.612847], [5.278177, 5.404716, 45.342367], [3.234784, 2.728897, 29.619224], [3.262805, 2.716553, 37.444472], [3.28057, 2.773881, 45.233332], [5.614265, -0.017479, 23.846741], [5.611285, 0.0, 31.660655], [5.643811, 0.002794, 39.46187], [2.778058, 2.788236, 23.840006], [2.825285, 2.786, 31.660655], [2.859475, 2.784854, 39.468334], [2.799543, 2.792424, 0.038482], [5.597612, 0.009082, 27.743297], [5.626999, 0.0, 35.572658], [5.670351, -0.015814, 43.321712], [2.820681, 2.783844, 27.742936], [2.840999, 2.786, 35.572658], [2.869905, 2.792361, 43.361312], [2.834045, 5.44858, 25.803591], [2.867052, 5.440889, 33.622621], [2.902078, 5.448075, 41.40898], [5.556835, 2.66946, 25.723685], [5.585233, 2.654889, 33.610692], [5.626102, 2.660556, 41.402452], [2.768596, 0.110117, 22.063336], [2.784529, 0.133875, 29.695816], [2.814947, 0.131111, 37.522695], [2.858096, 0.141506, 45.251843], [0.068346, 2.920591, 29.695982], [0.096766, 2.917111, 37.534625], [0.103507, 2.895768, 45.303971]]}}, "run_times": ["r²SCAN relaxation of a strained layer in the DFT code, 4 runs (20 atoms): 43 to 85 s each on 16 vCPUs (Intel Xeon).", "r²SCAN bands and permittivity of a strained layer in the DFT code, 2 runs (20 atoms): 48 to 146 s each on 16 vCPUs (AMD EPYC, Intel Xeon).", "r²SCAN, HSE06, dielectric-dependent hybrid and spin–orbit levels of a strained layer in the DFT code, 2 runs (20 atoms): 171 to 215 s each on 16 vCPUs (Intel Xeon).", "r²SCAN relaxation of the superlattice (120 atoms): 495 s on 16 vCPUs (Intel Xeon)."]}